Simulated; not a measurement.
{"formula": "Hf2GeC", "space_group": "P6_3/mmc", "property": "orbital make-up of the electronic states", "method": {"name": "r²SCAN, with Löwdin's projections of the states", "program": "our DFT code", "known_error": "In our tests on 61 crystals, our DFT code and VASP agreed within 0.05 eV on a centre and 1 point on a share nine times in ten, but another choice of orbitals often changes a share by 10 to 60% of itself, and typically moves a centre by 0.1 eV, or by 0.3 for an early metal's d and 0.7 for a metal's p."}, "notes": ["Our DFT code projects the states on free atoms' orbitals, made orthogonal by Löwdin's method, and our own script averages over energy, so counts and shares are approximate.", "A shell's centre is the mean energy of the middle 80% of its filled states, over all its element's atoms, and its marks are the means around their 10% and 90% points. Its count includes its share of the bonds, so a formally empty shell has one too.", "Energies are from the Fermi level, and states are counted down to −17 eV. A shell may have gaps between its marks, so its centre is a mean and needn't be a level. Weight in a distant band can pull a mark far out, and the centre too.", "Densities of states are of both spins, and are converged to about 5%, except beside narrow peaks and in dips. Those at the Fermi level are averaged over about 0.1 eV, so beside a steep edge they take in its tail.", "The rest of the states lies in shells that aren't named, such as most elements' outer s, or in no orbital, as between the atoms. Most metals' empty p shells aren't projected on, so their neighbours' counts and shares take in part of that weight.", "These states are calculated without spin–orbit coupling, which would split Hf 5d."], "values": {"filled_shells": {"Hf 5d": {"electrons_per_atom": 3.0, "centre_eV": null, "lower_mark_eV": null, "upper_mark_eV": -0.7}, "Ge 4s": {"electrons_per_atom": 1.4, "centre_eV": -8.86, "lower_mark_eV": -10.6, "upper_mark_eV": -5.1}, "Ge 4p": {"electrons_per_atom": 2.8, "centre_eV": -3.05, "lower_mark_eV": -6.5, "upper_mark_eV": -1.3}, "C 2p": {"electrons_per_atom": 3.3, "centre_eV": -3.77, "lower_mark_eV": -5.5, "upper_mark_eV": -2.6}}, "states_at_the_fermi_level_per_eV_per_atom": 0.35, "mean_states_per_eV_per_atom_in_ranges_from_the_fermi_level": {"−1.5 to 0 eV": 0.28, "−0.3 to 0 eV": 0.35, "0 to 0.3 eV": 0.34, "0 to 1.5 eV": 0.39}, "shares_at_the_fermi_level_percent": {"Hf 5d": 73, "Ge 4p": 18, "C 2p": 4, "Ge 4s": 1, "the rest": 5}, "states_at_the_fermi_level_per_eV_per_atom_of_its_element": {"Hf 5d": 0.51, "Ge 4s": 0.014, "Ge 4p": 0.25, "C 2p": 0.051}}, "structure": {"cell": {"a": 3.294, "c": 13.472}, "sites": [["Hf", "4f", "1/3", "2/3", 0.5928], ["Ge", "2c", "1/3", "2/3", 0.25], ["C", "2a", 0, 0, 0]], "relaxed_in": "r²SCAN", "starting_structure": "a calculated one, made by putting other elements into a structure from the Materials Project or the Crystallography Open Database and relaxing it with the learned potential PET-OMat"}, "ground_state": {"method": "r²SCAN", "program": "our DFT code", "energy_above_hull_meV_per_atom": 24, "magnetic_order": "none"}, "notes_on_the_results": {"notes": ["Part of Hf 5d lies far down, among the s bands, which pull its lower mark down to −9.1 eV, and can pull its centre too, which comes out at −3.37 eV, so neither is given as a value.", "Within 1.5 eV of the Fermi level the density of states, per eV and atom and averaged over about 0.1 eV, is highest (0.47) at +1.25 eV. Within 1.5 eV of the Fermi level it is lowest (0.20) at −0.80 eV."]}, "run_times": {"this_property": ["Our DFT code, r²SCAN single point with density of states (8 atoms, 432 k-points, 2,645-point k-mesh for the density of states): 38 s on 4 vCPUs (AMD EPYC)."]}}